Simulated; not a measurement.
{"formula": "YPdSi3", "space_group": "I4mm", "property": "electric field gradients and quadrupole couplings", "method": {"name": "r²SCAN", "program": "our DFT code", "known_error": "In our tests on 74 crystals, 83 quadrupole couplings of various elements lay typically 10% from the measured ones, and within 25% four times in five, though small ones can be far off."}, "notes": ["The gradients are for atoms at rest. Vzz is the tensor's principal value of largest size. A coupling is the size of eQVzz/h, for the isotope's tabulated quadrupole moment Q (Stone, IAEA, INDC(NDS)-0833, 2021). A site's number counts its element's sites in the structure's order.", "The gradient at Pd is what is left of large parts that cancel. In our repeats of gradients over 0.3 × 10²¹ V/m² that passed our other checks, our DFT code's and VASP's sizes differed by over a quarter at 3 of 36 sites of Pd and 12 of 55 of Pt."], "caution": "Some of these results are doubtful; see the notes after them.", "values": {"sites": {"Y": {"Vzz_1e21_V_per_m2": 0.53, "asymmetry": 0.0}, "Pd": {"Vzz_1e21_V_per_m2": -1.65, "asymmetry": 0.0, "Vzz_axis": "along c (towards a neighbouring Si)", "isotope": "105Pd", "quadrupole_coupling_size_MHz": 26.4, "highest_NQR_line_MHz": 7.92}, "Si1": {"Vzz_1e21_V_per_m2": -2.5, "asymmetry": 0.0}, "Si2": {"Vzz_1e21_V_per_m2": 3.28, "asymmetry": 0.7}}}, "structure": {"cell": {"a": 4.244, "c": 9.566}, "sites": [["Y", "2a", 0, 0, 0], ["Pd", "2a", 0, 0, 0.3557], ["Si", "2a", 0, 0, 0.6018], ["Si", "4b", 0, 0.5, 0.2368]], "relaxed_in": "r²SCAN", "starting_structure": "a calculated one from the Alexandria database"}, "ground_state": {"method": "r²SCAN", "program": "our DFT code", "energy_above_hull_meV_per_atom": 106, "magnetic_order": "none"}, "notes_on_the_results": {"notes": ["At Pd, a coarser mesh of k-points changes the gradient by 11%.", "By Löwdin's projections, Pd's d orbitals hold 9.22 electrons, and dxy + dx²−y² − (dxz + dyz)/2 − dz² is −0.01, with z along the axis of Vzz. These counts move charge from anions to cations, so they compare only between sites with like neighbours, and to about 0.03 electron. A positive imbalance makes Vzz more positive, but uneven p orbitals, which aren't counted, often outweigh it.", "At Y, Si1 and Si2, a coarser mesh of k-points may change the gradient by up to a quarter, or by 0.04 × 10²¹ V/m² where it is small.", "The remaining notes are on the crystal's structure and ground state.", "Another structure of this formula, one built by analogy in space group Cmmm, lies 50 meV per atom below the crystal."]}, "run_times": {"this_property": ["Our DFT code, r²SCAN single point with electric field gradients, 2 runs (5 atoms): 18 s (2,025 k-points) and 21 s (4,800 k-points) on 4 vCPUs (Intel Xeon).", "Our DFT code, r²SCAN single point (5 atoms, 1,024 k-points): 13 s on 4 vCPUs (Intel Xeon).", "Together these used 3.5 vCPU-minutes."]}}